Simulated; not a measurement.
{"formula": "K3ScCl6", "space_group": "P2_1/c", "property": "band gap", "method": {"name": "HSE06, without phonons or spin–orbit coupling, but for the values that name the coupling", "program": "dft"}, "values": {"band_gap_eV": 5.6, "gap_type": "direct", "valence_top_at": "Γ", "conduction_bottom_at": "Γ", "least_direct_gap_eV": 5.6, "band_gap_with_spin_orbit_eV": 5.59}, "structure": {"cell": {"a": 12.721, "b": 7.522, "c": 12.113, "beta": 109.75}, "sites": [["K", "4e", 0.1072, -0.0287, 0.3726], ["K", "4e", 0.3162, 0.5575, 0.2661], ["K", "4e", 0.3197, 0.0765, 0.1096], ["Sc", "2a", 0, 0, 0], ["Sc", "2d", 0.5, 0, 0.5], ["Cl", "4e", 0.1042, 0.2156, 0.5852], ["Cl", "4e", 0.1065, 0.5214, 0.3639], ["Cl", "4e", 0.1431, 0.6781, 0.646], ["Cl", "4e", 0.3415, 0.1991, 0.3915], ["Cl", "4e", 0.3565, 0.7192, 0.0056], ["Cl", "4e", 0.4992, 0.6329, 0.8099]], "relaxed_in": "r²SCAN+rVV10", "starting_structure": "a calculated one from the Materials Project"}, "ground_state": {"method": "r²SCAN+rVV10", "program": "dft", "energy_above_hull_meV_per_atom": 0, "band_gap_eV": 4.43, "magnetic_order": "none"}, "notes_on_the_results": {"notes": ["The gap with spin–orbit coupling is HSE06's, less the 0.01 eV that the coupling takes from the gap in r²SCAN on this structure."], "on_the_method": {"known_error": "In our tests on ten ionic halides to which it gave 4 to 6 eV, HSE06 was 1.1 to 2.6 eV narrower than the measured band gap."}}, "run_times": {"this_property": ["HSE06 single point with band energies (40 atoms, 9 k-points, bands at 7 k-points): 45 s on 32 vCPUs (AMD EPYC).", "r²SCAN single point, 2 runs (40 atoms): 10 s (12 k-points) and 20 s (36 k-points) on 16 vCPUs (AMD EPYC).", "r²SCAN single point with band energies, 2 runs (40 atoms, 12 k-points): 10 s (bands at 5 k-points) and 37 s (bands at 56 k-points) on 16 vCPUs (AMD EPYC).", "r²SCAN+SOC single point with band energies (40 atoms, 12 k-points, with a search for the band edges over many further k-points): 52 s on 16 vCPUs (AMD EPYC).", "Together these used 58 vCPU-minutes.", "Of these, the runs added for a study of the band edges with spin–orbit coupling (methods run: r²SCAN, r²SCAN+SOC) used 34 vCPU-minutes.", "A calculation may also rest on runs that weren't added for it."]}}